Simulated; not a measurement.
{"formula": "KCoZrS3", "space_group": "Cmcm", "property": "magnetic ground state among collinear orders", "method": {"name": "r²SCAN", "program": "dft", "known_error": "On insulators without a U in our tests, it told rightly whether a magnet has a net moment or is an antiferromagnet in 124 of 135, missed measured ordered moments by 0.4 μB on average, and gave an order to 9 of 22 that really have none. Its competing phases and elements may have used any of our builds. Put on one zero, their energies agreed within 0.13 meV per atom in nine of ten, but about one magnetic run in fifty ended in another state."}, "notes": ["The moments are spins alone, and a site's is that within a sphere whose radius is about 0.4 of its atom's shortest bond.", "r²SCAN's large moments can open a gap in a chalcogenide or pnictide of Fe, Co or Ni that is really a metal, as FeSe is, though a real gap may also be over twice as wide."], "caution": "Some of these results are doubtful; see the notes after them.", "structure": {"cell": {"a": 3.706, "b": 14.207, "c": 9.812}, "sites": [["K", "4c", 0, 0.2623, 0.25], ["Co", "4c", 0, 0.5409, 0.25], ["Zr", "4a", 0, 0, 0], ["S", "4c", 0, 0.9408, 0.25], ["S", "8f", 0, 0.3775, 0.5534]], "relaxed_in": "r²SCAN", "starting_structure": "a calculated one from the Alexandria database"}, "values": {"magnetic_order": "antiferromagnetic", "kind_of_order_is_decided_in_this_method": true, "net_moment_μB_per_formula_unit": 0.0, "site_moments_μB": {"Co": [1.76, -1.76]}, "list_of_orders": [{"order": "the ground state's order (spins opposed in all of the Co–Co pairs at 3.71 Å, none at 5.04 Å and half at 7.35 Å)", "energy_meV_per_magnetic_atom": -29}, {"order": "spins opposed in all of the Co–Co pairs at 3.71 Å, half at 5.04 Å and half at 7.35 Å", "energy_meV_per_magnetic_atom": -24}, {"order": "spins opposed in half of the Co–Co pairs at 3.71 Å, none at 5.04 Å and 3/4 at 7.35 Å", "energy_meV_per_magnetic_atom": -17.5}, {"order": "spins opposed in all of the Co–Co pairs at 3.71 Å, all at 5.04 Å and half at 7.35 Å", "energy_meV_per_magnetic_atom": -15.0}, {"order": "parallel spins", "energy_meV_per_magnetic_atom": 0}]}, "ground_state": {"method": "r²SCAN", "program": "dft", "energy_above_hull_meV_per_atom": 0}, "notes_on_the_results": {"notes": ["By their coarse meshes of k-points, the list's energies can be several meV off.", "Spins are opposed in all of the Co–Co pairs at 3.71 Å and in none at 5.04 Å. The spins form alternating (110) layers, 3.6 Å apart.", "This is the lowest state found from 11 collinear starts. The list's distances and energies, per Co, are from rougher runs with fewer k-points, on the structure relaxed from parallel spins. With the two compared states relaxed and with the full k-points, this state lies 30 meV per Co below parallel spins. The list leaves out further states, from −0.8 up. In the list, the state at 0 is a metal."]}}